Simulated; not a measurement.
{"kind": "the pinning of a ferroelectric domain wall by a point defect", "material": "HfO₂", "phase": "the polar orthorhombic phase (Pca2₁), with its long axis a, its polar and spacer layers of oxygen stacked along b, and its polar axis c. Its non-polar parent is taken as the cubic fluorite", "condition": "on its own relaxed lattice", "wall": "180° wall on (100), with the tetragonal pattern reversed and the polar layers in register", "domains": "B is A under the operation (a,b,−c) about a cation's site of the cubic fluorite. The tetragonal pattern is the oxygen columns' alternating shift along a.", "route": "As the wall moves, the threefold oxygens pass through the cations' plane, into the next tetrahedron along c.", "defect": "a vacancy of O, neutral", "site": "at (0.25, 0.75, 0.25) of the non-polar parent's cell. The oxygen's site has 3 cation neighbours in A and 3 in B", "method": "Plane-wave PAW DFT at 0 K, with no applied field and no zero-point energy, in our DFT code, whose builds are named with the runs below. The main method is r²SCAN+rVV10, on whose forces the structures were relaxed. The periodic cell has 192 sites and two walls, and is 42 Å long. Its vectors are held at the clean cell's, midway through a step. The defect repeats every 7.1 Å along the wall, one to 51 Å², and every energy is for that area. One wall was put at 6 places, 2.6 Å apart. At each, the defect began on its own site, wherever the switching had carried that, and its diffusion wasn't searched. Deep in a domain the defect lies 11.8 Å or more from either wall. Each time DFT relaxed it, the learned potential PET-MAD then relaxed 11 shaken copies, and DFT tried the lowest other forms that it found, and those from the wall's other places, if any. PET-MAD also relaxed up to 22 starts each time with one nearby oxygen moved by about 1 Å. DFT tried up to three low forms from those, and any like forms from the other places, short of a hop, which lowered none of the structures. Switching carries the defect along, and a wall that leaves it behind wasn't calculated. A wall's stated distance leaves out any slide or lean of under a fifth of a step. At its lowest place, the host's moves and any empty site count from a clean cell whose wall lies only about there, which can shift them by 0.1 Å or more. A climbing elastic band joins each place to the next. It began on the clean wall's path, and on another too where PET-MAD found a lower one from other orders of the moving rows. The values in r²SCAN, PBEsol, LDA and HSE06 are single points on the main method's structures, stretched to each one's own lattice, which tend to agree better than separate relaxations would. Our DFT code's energies are on a shifted 2×2×1 k-mesh, at a cutoff of 540 eV (510 in HSE06). Its search for lower electronic states was on for each of those points. They began as closed shells, and all of the main method's were also tested with spin.", "numerical_checks": "For 55 cases in AlN, GaN and ZnO, a cell of 1.5 or 2 times the area, with longer columns, changed 54 bindings by 0.012 eV on average (7% of their mean size, and 0.15 eV at most, though some under 0.04 eV rose by half or more), and one by 0.22 eV, or 46% (GaN's N vacancy with a charge of +3, which took another form in the wider cell). But the barrier through the defect, less the clean wall's, fell in 46 of the 47 that have one, on average by about 100% of its mean size, and in nine enough to change its sign. For three defects in PbTiO₃, at 2.25 times the area, those two changes were 27% and 87%. For six at HfO₂'s Pbca wall, at twice the area, they were 7% and 104%, and for a charged vacancy the second changed sign. At another of HfO₂'s (010) walls three bindings fell by 8 to 38%, most for a charged vacancy that had held the wall partway through a step. So barriers, and such bindings, hold only for the cell that is named. Other walls of fluorites, and the niobates, hadn't been compared so. In 16 cases VASP's bindings on the same structures differed by 4% on average. Three times as many shaken copies changed none of 15 defects in AlN, HfO₂ and PbTiO₃ by over 1 meV, but shakes can miss a lower form altogether. Only fluorites can have had such starts, and the method says if they did. ", "series": ["The 180° wall on (100), with the tetragonal pattern reversed and the polar layers in register, moving so that the threefold oxygens pass through the cations' plane, into the next tetrahedron along c, in HfO₂, on its own relaxed lattice, with a defect at (0.25, 0.75, 0.25) of the non-polar parent's cell, in a supercell of 192 sites, changing the defect", "The 180° wall on (100), with the tetragonal pattern reversed and the polar layers in register, moving so that the threefold oxygens pass through the cations' plane, into the next tetrahedron along c, with a vacancy of O, neutral, at (0.25, 0.75, 0.25) of the non-polar parent's cell, in a supercell of 192 sites, changing the crystal"], "lab_check": "No measured wall energy, barrier or binding energy was found for HfO₂ or ZrO₂, so these values are unchecked. Of the first twelve 180° walls calculated in Hf₀.₅Zr₀.₅O₂, the main method's lowest is the one that is locally Pbca, which is the one that has been imaged (PMC8814215). That is a weak test, since earlier calculations agree. A preprint's line scans find more La at two of HfO₂'s walls than in the domains (arXiv:2603.15041), and our mark, set beforehand, was that La paired with a vacancy binds by over 0.05 eV at more than half of the walls. It does so at four of the six that were calculated, one of them by only 0.07 eV, and the other two give no binding, since the vacancy hops. That too is weak, as it tests only a sign, and our rule for telling a hop was settled after those runs.", "doubts": ["Some of these results are doubtful; see the notes after them."], "frame": "The wall lies in the xy plane, with the domain A above it and B below, and a step moves it upwards, so that B grows. From the non-polar parent, A's cations are shifted against its anions towards +x, and B's towards −x, and at a 90° wall both towards +z as well. A row is a line of atoms along x.", "meanings": "The binding energy is how far the lowest of the wall's places lies below the defect deep in the domain that it prefers. It's about zero or negative for a defect that repels the wall. It's counted from the named site, and another may be far lower even in a domain. The highest climb is the largest rise from any place to a later one as the wall passes, where steps beyond those calculated are taken to have the clean barrier.", "binding_energy_eV": {"r²SCAN+rVV10": 0.319, "r²SCAN": 0.338, "PBEsol": 0.326, "LDA": 0.331, "HSE06": 0.338}, "energy_deep_in_B_less_that_deep_in_A_eV": {"r²SCAN+rVV10": 0.0, "r²SCAN": 0.0, "PBEsol": 0.0, "LDA": 0.0, "HSE06": 0.001}, "clean_wall's_barrier_eV": {"r²SCAN+rVV10": 0.097, "r²SCAN": 0.09, "PBEsol": 0.103, "LDA": 0.124, "HSE06": 0.097}, "highest_climb_to_pass_the_defect_upwards_and_downwards_eV": {"r²SCAN+rVV10": [0.443, 0.416], "r²SCAN": [0.453, 0.428], "PBEsol": [0.453, 0.428], "LDA": [0.478, 0.454], "HSE06": [0.459, 0.436]}, "agreement": "The methods agree on the sign of the defect's binding energy to the wall, and span 6% of the largest value. The methods agree on the sign of the highest climb to pass the defect, in the harder direction, less the clean wall's barrier, and span 5% of the largest value.", "as_the_wall_passes": {"states": ["defect deep in A", "wall 5.2 Å below the defect", "top of band 1", "wall 2.6 Å below the defect", "top of band 2", "wall 0.4 Å above the defect", "top of band 3", "wall 5.2 Å above the defect", "top of band 4", "wall 7.8 Å above the defect", "defect deep in B"], "energies_eV": {"r²SCAN+rVV10": [0.0, -0.004, 0.089, -0.041, 0.089, -0.32, 0.124, 0.037, 0.122, 0.013, 0.0], "r²SCAN": [0.0, -0.004, 0.08, -0.042, 0.075, -0.338, 0.115, 0.038, 0.115, 0.014, 0.0], "PBEsol": [0.0, -0.004, 0.092, -0.048, 0.086, -0.326, 0.122, 0.037, 0.127, 0.013, 0.0], "LDA": [0.0, -0.005, 0.113, -0.05, 0.109, -0.331, 0.143, 0.038, 0.148, 0.013, 0.0], "HSE06": [0.0, -0.005, 0.083, -0.047, 0.077, -0.338, 0.119, 0.037, 0.121, 0.015, 0.001]}}, "in_r²SCAN+rVV10": {"clean_wall_energy_mJ_per_m2": 268, "single_domain": {"lattice_Å": {"a": 5.231, "b": 5.018, "c": 5.043}, "change_of_polarisation_as_the_wall_passes_by_Berry_phases_µC_per_cm2": 136.1}, "deep_in_A": {"a vacancy of O": {"distances_of_the_nearest_counter_ions_from_the_empty_site_Å": [2.0, 2.13, 2.15, 3.23]}, "furthest_move_of_a_host_atom": "O, by 0.08 Å"}, "deep_in_B": {"a vacancy of O": {"distances_of_the_nearest_counter_ions_from_the_empty_site_Å": [2.0, 2.13, 2.15, 3.23]}, "furthest_move_of_a_host_atom": "O, by 0.08 Å"}, "at_the_lowest_of_the_wall's_places": {"a vacancy of O": {"distances_of_the_nearest_counter_ions_from_the_empty_site_Å": [2.02, 2.02, 2.39, 2.97]}, "furthest_move_of_a_host_atom": "O, by 0.17 Å"}}, "from_the_last_filled_level_to_the_first_empty_one_on_the_k-mesh_deep_in_A_deep_in_B_and_at_the_lowest_place_eV": {"r²SCAN+rVV10": [1.83, 1.83, 1.65], "HSE06": [2.43, 2.43, 2.22], "with_the_walls_and_no_defect": {"r²SCAN+rVV10": 4.75, "HSE06": 5.88}}, "structure_in_r²SCAN+rVV10": {"about": "The atoms within 3.9 Å of the defect at the lowest of the wall's places, in Å from it.", "atoms": ["Hf -0.340 -1.854 0.716", "Hf -0.125 0.824 -1.840", "O 1.851 -0.040 -1.409", "Hf 2.192 0.862 0.413", "O 0.332 -0.869 2.409", "O -1.493 2.103 -0.752", "O 1.030 2.391 -0.721", "O 0.960 1.757 1.823", "O -2.290 -0.958 1.154", "O -0.718 -0.926 -2.629", "O 1.022 -2.595 -0.731", "Hf -2.826 0.834 0.376", "O -1.561 1.819 1.928", "O 2.771 -0.928 1.142", "Hf -0.312 3.169 0.726", "O -3.045 0.007 -1.503", "O -1.495 -2.976 -0.755", "Hf -0.317 0.844 3.328", "Hf 2.369 -1.841 -2.207", "O 0.967 -3.262 1.814", "O 1.120 1.777 -3.273"]}, "notes_on_the_results": {"doubts": ["From 1 of its places all or part of the flat wall leant or moved, as it relaxed or in the search for lower forms."]}, "run_times": ["r²SCAN+rVV10 relaxation of the unit cell in our DFT code, with starts or steps proposed by the learned potential PET-MAD, and its Berry phases (12 atoms): 73 s on 8 vCPUs (AMD EPYC).", "r²SCAN+rVV10 relaxations and elastic bands of a clean wall in our DFT code, with starts or steps proposed by the learned potential PET-MAD (96 atoms): 1,931 s on 8 vCPUs (AMD EPYC).", "r²SCAN+rVV10 single points in our DFT code, with a search for lower electronic states (96 atoms): 954 s on 8 vCPUs (AMD EPYC).", "r²SCAN+rVV10 relaxations and elastic bands of the clean wall in the defect's cell, in our DFT code, with starts or steps proposed by the learned potential PET-MAD (192 atoms): 2,864 s on 32 vCPUs (AMD EPYC).", "r²SCAN+rVV10 relaxations of the defect with the wall at one place, in our DFT code, with starts or steps proposed by the learned potential PET-MAD, 8 runs (191 atoms): 263 to 1,181 s each on 16 vCPUs (AMD EPYC, Intel Xeon).", "r²SCAN+rVV10 relaxations in our DFT code, where the defect's forms at the wall's places differed, from each other's (191 atoms): 1,841 s on 16 vCPUs (AMD EPYC).", "a search by the learned potential PET-MAD for forms of the defect with one anion moved far, and r²SCAN+rVV10 relaxations in our DFT code of any low ones, 8 runs (191 atoms): 223 to 1,495 s each on 16 vCPUs (AMD EPYC, Intel Xeon).", "r²SCAN+rVV10 elastic bands of one step of the wall, in our DFT code, with starts or steps proposed by the learned potential PET-MAD, 4 runs (191 atoms): 1,714 to 3,658 s each on 16 vCPUs (AMD EPYC).", "r²SCAN+rVV10 single points in our DFT code, with a search for lower electronic states, 2 runs (191 to 192 atoms): 1,357 to 13,459 s each on 16 vCPUs (AMD EPYC).", "r²SCAN relaxation of the unit cell in our DFT code, with starts or steps proposed by the learned potential PET-MAD, and its Berry phases (12 atoms): 61 s on 8 vCPUs (AMD EPYC).", "r²SCAN single points in our DFT code, with a search for lower electronic states, 2 runs (191 to 192 atoms): 1,471 to 3,682 s each on 16 vCPUs (AMD EPYC).", "PBEsol relaxation of the unit cell in our DFT code, with starts or steps proposed by the learned potential PET-MAD, and its Berry phases (12 atoms): 63 s on 8 vCPUs (AMD EPYC).", "PBEsol single points in our DFT code, with a search for lower electronic states, 2 runs (191 to 192 atoms): 311 to 891 s each on 16 vCPUs (AMD EPYC).", "LDA relaxation of the unit cell in our DFT code, with starts or steps proposed by the learned potential PET-MAD, and its Berry phases (12 atoms): 55 s on 8 vCPUs (AMD EPYC).", "LDA single points in our DFT code, with a search for lower electronic states, 2 runs (191 to 192 atoms): 309 to 888 s each on 16 vCPUs (AMD EPYC).", "HSE06 relaxation of the unit cell in our DFT code, with starts or steps proposed by the learned potential PET-MAD (12 atoms): 63 s on 8 vCPUs (AMD EPYC).", "HSE06 single points in our DFT code, with a search for lower electronic states, 2 runs (191 to 192 atoms): 183 to 292 s each on one H200."]}